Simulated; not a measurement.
{"formula": "FrNi(SeO4)2", "space_group": "P-1", "property": "relaxed structure and formation energy", "method": {"name": "r²SCAN+U (U = 2.4 eV on Ni)", "program": "dft", "known_error": "On oxides and halides with a U in our tests, it missed measured formation enthalpies by 0.03 eV per atom and volumes by 1% on average."}, "notes": ["DFT took every step of the relaxation. No distortion of lower symmetry was looked for, except any that an order of spins or orbitals brings, so the crystal may be unstable against one.", "The values with spin–orbit coupling rest on a further run, with no atom moved and the spins started along c. All the others leave it out.", "The hull is built from a list of measured and predicted phases of these elements, in the same method. Most of those were relaxed by a learned potential and then loosely by DFT, which in a few left the potential's cell as it was.", "The energies of the metals with a U, and of O₂, F₂ and Cl₂, each have a shift that is fitted to measured formation enthalpies.", "A label such as O1 counts that element's sites, in the structure's order.", "Nearly all the compounds of Fr from which the hull is built are copies of like elements' compounds, so a missing competing phase is likelier than usual.", "Francium has no stable isotope, so this crystal is radioactive.", "Its gap is called direct or indirect in the zone of the magnetic cell, which is twice as large as the crystal's primitive cell and folds its bands.", "In our tests on oxides, the gap in r²SCAN with a U missed measured ones by 0.5 eV on average, and was about as often too wide as too narrow.", "r²SCAN+U can choose the wrong magnetic order, or give one to a crystal that really has none."], "caution": "Some of these results are doubtful; see the notes after them.", "values": {"formation_energy_eV_per_atom": -1.021, "energy_above_hull_meV_per_atom": 58, "band_gap_eV": 0.78, "gap_is_direct": false, "least_direct_gap_eV": 0.85, "density_g_per_cm3": 4.79, "volume_Å3_per_atom": 16.39, "magnetic_order": "antiferromagnetic", "kind_of_order_is_decided_in_this_method": false, "net_moment_μB_per_formula_unit": 0.0, "formation_energy_with_spin_orbit_eV_per_atom": -1.019, "band_gap_with_spin_orbit_eV": 0.78, "dimensions_of_bonding": 3, "is_polar": false, "nearest_neighbours_Å": {"Se–O": 1.63, "Ni–O": 1.9, "Fr–O": 3.16}, "neighbours": {"Fr": "6 O (2 at 3.16 and 4 at 3.18 Å) [FrO₆ octahedron, angles 76 to 104°; 6 more O at 3.90 to 3.98 Å]", "Ni": "6 O (4 at 1.90 and 2 at 2.09 Å) [NiO₆ octahedron, uneven bonds]", "Se": "4 O (1 at 1.63, 1 at 1.64 and 2 at 1.68 Å) [SeO₄ tetrahedron, angles 106 to 114°]", "O1, O2 and O3": "1 Se at 1.64 to 1.68 Å and 1 Ni at 1.90 to 2.09 Å (Se–O–Ni 129 to 131°)", "O4": "1 Se at 1.63 Å and 3 Fr (1 at 3.16 and 2 at 3.18 Å)"}, "lowest_mixture_of_other_formulas": [{"formula": "NiSeO4", "space_group": "Cmcm", "share_of_atoms": 0.5, "formation_energy_eV_per_atom": -0.986, "structure_is_from": "the Materials Project"}, {"formula": "Fr2Se2O7", "space_group": "C2/c", "share_of_atoms": 0.458, "formation_energy_eV_per_atom": -1.277, "structure_is_by_analogy": true}, {"formula": "O2", "share_of_atoms": 0.042}], "energy_above_that_mixture_meV_per_atom": 58}, "structure": {"cell": {"a": 4.843, "b": 4.917, "c": 9.747, "alpha": 89.72, "beta": 75.94, "gamma": 61.76}, "sites": [["Fr", "1a", 0, 0, 0], ["Ni", "1g", 0, 0.5, 0.5], ["Se", "2i", 0.462, 0.7654, 0.3231], ["O", "2i", 0.1116, 0.7547, 0.3776], ["O", "2i", 0.2438, 0.5248, 0.6208], ["O", "2i", 0.4052, 0.1103, 0.3715], ["O", "2i", 0.4267, 0.3063, 0.8498]], "relaxed_in": "r²SCAN+U (U = 2.4 eV on Ni)", "before_relaxation": {"source": "a guess, made by putting other elements into another crystal's structure, with its cell estimated from like compounds, by learned potentials and a fit to DFT's volumes", "space_group": "R-3", "cell": {"a": 4.942, "c": 27.556}, "sites": [["Fr", "3a", 0, 0, 0], ["Ni", "3b", 0, 0, 0.5], ["Se", "6c", 0, 0, 0.2271], ["O", "6c", 0, 0, 0.2867], ["O", "18f", 0.003, 0.3574, 0.1246]]}}, "notes_on_the_results": {"notes": ["The crystal's relaxation began in space group R-3 with 12 atoms in the primitive cell, and didn't keep that symmetry.", "Through its 6 O, Ni shares corners with 6 Se. Through its 4 O, Se shares corners with 3 Ni. That count leaves out Fr.", "The formation energy is relative to bcc Fr (a calculated form, as the solid has never been made), Ni's fitted energy, trigonal Se and O₂'s fitted energy.", "No other structure of this formula was found to lie lower.", "The magnetic order is undecided, since the lowest states are too close to rank with confidence.", "The starting structure's symmetry leaves electrons in a partly filled degenerate level, so strains that split it were tried too, and led to this state.", "Occupations of the d shells' natural orbitals, out of 1 for each spin, with U = 2.4 eV on Ni: Ni, majority 1.00 × 2, 0.99 × 2, 0.63 and minority 1.00, 0.99 × 2, 0.29, 0.19.", "The electrons with a U may settle in several states, and this is the lowest that a search found in this cell."]}, "run_times": {"relaxation_and_ground_state": ["r²SCAN+U single point, 7 runs (12 atoms): from 17 s (50 k-points, spin-polarised) to 1.7 min (60 k-points, spin-polarised) on 4 vCPUs, summing to 6.6 min.", "r²SCAN+U single point, 35 runs (spin-polarised): from 10 s (12 atoms, 196 k-points, light settings) to 3.3 min (24 atoms, 112 k-points) on 16 vCPUs, summing to 28 min.", "r²SCAN+U search for the lowest filling of the orbitals, 3 runs (spin-polarised, light settings): from 22 s (12 atoms, 18 k-points) to 1.9 min (12 atoms, 16 k-points) on 4 vCPUs (Intel Xeon), summing to 3.3 min.", "r²SCAN+U relaxation, 6 runs (12 atoms, spin-polarised): from 1.7 min (224 k-points, 2 steps) to 20 min (224 k-points, 21 steps) on 16 vCPUs, summing to 43 min.", "r²SCAN+U single point with band energies, 3 runs (24 atoms, spin-polarised): from 58 s (30 k-points, bands at 13 k-points) to 4.9 min (112 k-points, bands at 196 k-points) on 16 vCPUs (Intel Xeon), summing to 10 min.", "r²SCAN+U+SOC single point with band energies (24 atoms, 30 k-points, bands at 13 k-points): 10 min on 16 vCPUs (Intel Xeon).", "Together these used 25 vCPU-hours."]}}